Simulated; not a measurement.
{"formula": "SrRhTeO6", "space_group": "P-31c", "property": "a calculation that gave no result", "of": {"calculation": "magnetocrystalline anisotropy", "settings": {"functional": "r2SCAN", "self-consistent": false}}, "method": {"name": "magnetocrystalline anisotropy, for the crystal as relaxed in r²SCAN", "program": "dft"}, "notes": ["The remaining notes are on the crystal's structure and ground state.", "The magnetic orders were compared without spin–orbit coupling, which is strong on Rh, and can change which is lowest.", "r²SCAN can choose the wrong magnetic order, or give one to a crystal that really has none."], "caution": "The crystal's structure or ground state is in some doubt; see the notes after the results.", "structure": {"cell": {"a": 5.209, "c": 10.8}, "sites": [["Sr", "2b", 0, 0, 0], ["Rh", "2c", "1/3", "2/3", 0.25], ["Te", "2d", "2/3", "1/3", 0.25], ["O", "12i", 0.0073, 0.3778, 0.6494]], "relaxed_in": "r²SCAN", "starting_structure": "a calculated one from the Alexandria database"}, "ground_state": {"method": "r²SCAN", "program": "dft", "energy_above_hull_meV_per_atom": 9, "magnetic_order": "ferromagnetic", "kind_of_order_is_decided_in_this_method": false}, "notes_on_the_results": {"notes": ["The anisotropy is not settled, since second variation couldn't be solved, and self-consistent runs alone aren't made for an order of so low a symmetry. The finest k-mesh has 75 points, with a smearing of 0.05 eV.", "The remaining notes are on the crystal's structure and ground state.", "The magnetic order is undecided, since the lowest states are too close to rank with confidence.", "The gap depends on the order: in r²SCAN and on the same k-points, another state, with opposed spins and no net moment, has a gap that is 0.10 eV wider.", "A distortion to a lower symmetry strains the crystal by up to 1.5% and shifts atoms by up to 0.04 Å, which is averaged out in the structure that is given.", "Without a U, the gap in r²SCAN of a compound with moments on an open d shell can be several times too narrow."]}, "run_times": {"this_calculation": ["r²SCAN single point with force-theorem magnetic anisotropy, stopped by an error (18 atoms, 75 k-points, spin-polarised): 52 s on 16 vCPUs (AMD EPYC).", "r²SCAN single point (18 atoms, 75 k-points, spin-polarised): 21 s on 16 vCPUs (AMD EPYC).", "pymatgen, Ewald sums of magnetic dipoles: 1 s on 4 vCPUs (AMD EPYC).", "Together these used 20 vCPU-minutes."]}}